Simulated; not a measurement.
{"formula": "Na3AsSO3·7H2O", "space_group": "P2_1", "property": "effective masses", "method": {"name": "r²SCAN without spin–orbit coupling or phonons, as the bare bands' conductivity masses, averaged over each edge's carriers at 300 K", "program": "The DFT code and BoltzTraP2 26.3.1", "known_error": "We have no test on bands as narrow as its holes', whose masses depend strongly on the functional, and whose real carriers often hop as small polarons, while in our tests the electrons' masses of 12 semiconductors were 8% off HSE06's."}, "notes": ["A carrier's mass is the harmonic mean over directions.", "The distance to the next band is the least at one k-point, among the states within 0.1 eV of the edge.", "A density-of-states mass gives the effective density of states at 300 K, and can lie under the conductivity mass where a band isn't parabolic.", "The remaining notes are on the crystal's structure and ground state.", "The gap in r²SCAN is typically 20 to 30% too narrow, by our tests."], "structure": {"cell": {"a": 6.643, "b": 12.646, "c": 6.913, "beta": 91.45}, "sites": [["Na", "2a", 0.2321, 0, 0.2083], ["Na", "2a", 0.2119, 0.9032, 0.6644], ["Na", "2a", 0.2155, 0.2621, 0.3341], ["H", "2a", 0.0008, 0.3095, 0.6838], ["H", "2a", 0.1216, 0.4144, 0.6528], ["H", "2a", 0.1858, 0.6874, 0.5986], ["H", "2a", 0.1747, 0.1177, 0.6173], ["H", "2a", 0.1909, 0.7022, 0.8253], ["H", "2a", 0.1949, 0.1744, 0.9519], ["H", "2a", 0.3463, 0.5438, 0.5939], ["H", "2a", 0.3164, 0.5141, 0.8168], ["H", "2a", 0.3651, 0.8163, 0.0051], ["H", "2a", 0.4041, 0.098, 0.5693], ["H", "2a", 0.4356, 0.7569, 0.4443], ["H", "2a", 0.4263, 0.1676, 0.0139], ["H", "2a", 0.5365, 0.8688, 0.4019], ["H", "2a", 0.4784, 0.4046, 0.0465], ["As", "2a", 0.1986, 0.6209, 0.2028], ["O", "2a", -0.0071, 0.3807, 0.6227], ["O", "2a", 0.0221, 0.1848, 0.7595], ["O", "2a", 0.1149, 0.7207, 0.7049], ["O", "2a", 0.2655, 0.0802, 0.5275], ["O", "2a", 0.2884, 0.1637, 0.0633], ["O", "2a", 0.3265, 0.6855, 0.0299], ["O", "2a", 0.3382, 0.6307, 0.4131], ["O", "2a", 0.3787, 0.8922, -0.0275], ["O", "2a", 0.3704, 0.4894, 0.6954], ["O", "2a", 0.4928, 0.8215, 0.5038], ["S", "2a", 0.1437, 0.4616, 0.11]], "relaxed_in": "r²SCAN", "starting_structure": "a calculated one from the Materials Project"}, "values": {"electron_mass_mₑ": 0.55, "electron_masses_by_direction_mₑ": {"along b": 0.49, "at 17° from the normal to the bc plane": 0.59, "at 17° from c": 0.6}, "electron_density_of_states_mass_mₑ": 0.54, "effective_density_of_conduction_states_at_300_K_per_cm3": 1e+19, "conduction_bottom_at": "Γ", "distance_to_the_next_conduction_band_eV": 0.78, "hole_mass_mₑ": 22, "hole_masses_by_direction_mₑ": {"along a": 13, "along b": 32, "along c": 38}, "hole_density_of_states_mass_mₑ": 15, "effective_density_of_valence_states_at_300_K_per_cm3": 1.5e+21, "valence_top_at": "Γ", "distance_to_the_next_valence_band_eV": 0.0}, "ground_state": {"method": "r²SCAN", "program": "dft", "energy_above_hull_meV_per_atom": 0, "magnetic_order": "none"}, "run_times": {"this_property": ["r²SCAN single point with band energies, 7 runs (58 atoms, 16 k-points): from 13 s (bands at 1 k-point) to 3.0 min (bands at 320 k-points) on 16 vCPUs (AMD EPYC), summing to 9.0 min.", "BoltzTraP2, band interpolation and Boltzmann transport (58 atoms, 6 bands, 365 irreducible k-points): 11 s on 4 vCPUs (Intel Xeon).", "Together these used 2.4 vCPU-hours."]}}